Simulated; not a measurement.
{"fragment": "SiF2N(CH3)2", "formula": "SiC2H6NF2", "face": "C54-TiSi₂(111)", "about": "Part of a network of reactions for the thermal atomic layer deposition of TiSi2 on itself. The slab was cut from the crystal at rev-vdW-DF2's lattice (a = 4.805, b = 8.267, c = 8.541 Å), and is 6.9 Å thick, with its lowest 42% of atoms held and Si outermost. In rev-vdW-DF2 it had the lowest surface energy of 26 endings of 9 low-index faces that aren't polar, each in its smallest cell, at chemical potentials midway between those of the film's equilibria with its two neighbouring solids. In rev-vdW-DF2's tests of this slab with Cl, CO and an adatom, a finer k-mesh than the energies' moved an energy of adsorption by up to 0.01 eV (1.1%), a wider cell (where the site was the same) by 0.006 eV (0.5%), and more held layers by 0.04 eV (3.5%), where the percentages are of those energies' mean size. The film is taken to be this form of the crystal, though it may grow in another, or be amorphous.", "method": "Plane-wave PAW DFT. rev-vdW-DF2 made the structures and vibrations, from starts that learned potentials proposed, and r²SCAN+rVV10, optB88-vdW and RPBE are single points on those structures. optB88-vdW is close kin to rev-vdW-DF2, so their agreement shows little, and RPBE has no dispersion, so it binds large fragments too weakly. A star marks what is adsorbed. Each fragment is alone in its cell on a clean face, where a film that grows is crowded and rough. Energies are electronic, with no zero-point energy unless they say so. The slab is Ti24Si48, with its lowest 30 atoms held, in a cell of 1.36 nm² by 25 Å, with a dipole correction. Its k-mesh is 2×2 shifted for structures and 3×3 for energies, which are extrapolated from a Gaussian smearing of 0.2 eV. Each energy had a search for lower electronic states. rev-vdW-DF2's also tested for a magnet, and the other methods have spin only where it found one. Free molecules and solids were relaxed in rev-vdW-DF2 too, in cells and meshes of their own, and each method has one cutoff for them and the slab. Atoms count as bonded within 1.22 times the sum of their covalent radii plus 0.1 Å, and hollows of different stacking aren't told apart. Wavenumbers are with the slab held still, so by the reduced mass the stretch of a bond to one of its atoms is too low, by up to about half where that atom is much the lighter.", "search": "The learned potential PET-MAD relaxed 112 starts, which were made by docking it at random sites. It then tried 96 changes to the lowest. Another learned potential relaxed 144 more starts. DFT relaxed 5 of the proposed structures.", "known_errors": ["Against 9 binding energies of H, O and small molecules on Ru, Rh and Ir, derived from measurements, the mean absolute error was 0.33 eV (29% of the mean size) in rev-vdW-DF2, 0.49 (43%) in r²SCAN+rVV10, 0.33 (29%) in optB88-vdW and 0.29 (25%) in RPBE. In rev-vdW-DF2, all of them were too strong. RPBE's error is mostly that of NH₃ and two alkanes, which it binds too weakly or not at all. In rev-vdW-DF2, 7 differences between them of over 0.2 eV (0.61 on average) were 25% off, and 100% had the right sign. So rev-vdW-DF2 missed our pass mark (0.2 eV and 25%, with differences under 50% off and 85% right in sign). Trends between faces are barely tested. No measured case had a halogen, a precursor or a large ligand, or was on Mo or a compound.", "A random 75 early fragments were searched again, about three times as hard and from another seed. In rev-vdW-DF2 that found a state over 0.1 eV lower (3% of a mean formation energy) in 6 of them, by at most 0.8 eV. The larger ones among them had had about 50 to 65 starts on PET-MAD, where later ones have 112."], "first_starts_that_became_something_else_on_PET-MAD": {"SiFN(CH3)2* + F*": 6}, "formation_energy_eV": {"reaction": "2 CH4(g) + NH3(g) + SiH4(g) + 2 HF(g) → SiF2N(CH3)2* + 5.5 H2(g)", "rev-vdW-DF2": -2.34, "r²SCAN+rVV10": -2.3, "optB88-vdW": -2.48, "RPBE": -0.62, "range": "1.86 eV, 96% of their mean size (0.18 eV without RPBE)", "signs": "agree"}, "in_rev-vdW-DF2": {"bonded": "N to 1 Si; Si to 1 Si and 1 Ti", "bonds_to_the_slab_Å": {"N5–Si(s)": [1.97], "Si10–Ti(s)": [2.54], "Si10–Si(s)": [2.76]}, "own_bonds_Å": {"C1–N5": 1.48, "N5–C6": 1.49, "N5–Si10": 1.9, "Si10–F11": 1.63, "Si10–F12": 1.62}, "bader_charge_e": -0.56, "bader_charges_e": {"C1": 0.29, "N5": -1.5, "C6": 0.29, "Si10": 1.93, "F11": -0.87, "F12": -0.87}, "work_function_eV": {"clean": 4.68, "with_it": 4.42}, "d_band_centre_of_the_bonded_atoms_when_clean_eV": 1.13, "largest_move_of_a_slab_atom_Å": 0.22, "wavenumbers_cm-1": "37 66 84 142 162 183 189 199 231 242 280 314 333 369 497 515 769 808 873 1015 1074 1101 1147 1211 1388 1414 1423 1430 1442 1448 2927 2933 3001 3006 3018 3034", "poses_and_their_eV_above_it_on_the_structures_mesh": [["N to 1 Si; Si to 1 Si and 1 Ti", 0.0], ["N to 1 Si; Si to 1 Si and 1 Ti", 0.03], ["N to 1 Si; Si to 2 Si and 1 Ti", 0.41]], "structure_Å": "C1 0.00 0.00 2.50; H2 -0.06 -0.40 3.52; H3 0.46 -0.75 1.85; H4 0.63 0.91 2.49; N5 -1.36 0.33 2.01; C6 -1.98 1.37 2.88; H7 -1.34 2.27 2.87; H8 -2.97 1.63 2.50; H9 -2.08 0.99 3.91; Si10 -2.45 -1.16 1.57; F11 -3.74 -0.79 2.49; F12 -1.75 -2.33 2.46; Si(s) -1.35 0.92 0.13; Ti(s) -2.66 -1.12 -0.97"}, "run_times": ["a search for a fragment's poses with the learned potential PET-MAD (84 atoms): 466 s on 16 vCPUs (AMD EPYC).", "relaxations with a learned potential, and not DFT (84 atoms): 28 s on one shared H100.", "rev-vdW-DF2 relaxation of a slab, 6 runs (72 to 84 atoms): 25 to 222 s each on 16 vCPUs (AMD EPYC, Intel Xeon).", "rev-vdW-DF2 single point on a slab, with a search for lower electronic states, 3 runs (72 to 84 atoms): 14 to 637 s each on 16 vCPUs (AMD EPYC, Intel Xeon).", "r²SCAN+rVV10 single point on a slab, with a search for lower electronic states, 2 runs (72 to 84 atoms): 85 to 143 s each on 16 vCPUs (AMD EPYC).", "optB88-vdW single point on a slab, with a search for lower electronic states, 2 runs (72 to 84 atoms): 27 to 41 s each on 16 vCPUs (AMD EPYC).", "RPBE single point on a slab, with a search for lower electronic states, 2 runs (72 to 84 atoms): 19 to 73 s each on 16 vCPUs (AMD EPYC, Intel Xeon).", "rev-vdW-DF2 force constants of an adsorbate by finite differences in the DFT code, 2 runs (84 atoms): 450 to 481 s each on 16 vCPUs (AMD EPYC)."]}